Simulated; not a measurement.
{"step": "AlH(acac)* → AlH* + acac*", "abbreviations": {"acac": "acetylacetonate, C5H7O2"}, "face": "RhAl(110)", "about": "Part of a network of reactions for the thermal atomic layer deposition of RhAl on itself. The slab was cut from the crystal at rev-vdW-DF2's lattice (a = 2.990 Å), and is 6.4 Å thick, with its lowest 50% of atoms held and Al and Rh outermost. In rev-vdW-DF2 it had the lowest surface energy of 8 endings of 5 low-index faces that aren't polar, each in its smallest cell, at chemical potentials midway between those of the film's equilibria with its two neighbouring solids. In rev-vdW-DF2's tests of this slab with Cl, CO and an adatom, a finer k-mesh than the energies' moved an energy of adsorption by up to 0.04 eV (2.3%), a wider cell (where the site was the same) by 0.009 eV (0.5%), and more held layers by 0.06 eV (3.7%), where the percentages are of those energies' mean size.", "method": "Plane-wave PAW DFT in our DFT code. rev-vdW-DF2 made the structures and vibrations, from starts that learned potentials proposed, and r²SCAN+rVV10, optB88-vdW and RPBE are single points on those structures. optB88-vdW is close kin to rev-vdW-DF2, so their agreement shows little, and RPBE has no dispersion, so it binds large fragments too weakly. A star marks what is adsorbed. Each fragment is alone in its cell on a clean face, where a film that grows is crowded and rough. Energies are electronic, with no zero-point energy unless they say so. The slab is Al32Rh32, with its lowest 32 atoms held, in a cell of 1.01 nm² by 22.5 Å, with a dipole correction. Its k-mesh is 2×2 shifted for structures and 3×3 for energies, which are extrapolated from a Gaussian smearing of 0.2 eV. Each energy had a search for lower electronic states. rev-vdW-DF2's also tested for a magnet, and the other methods have spin only where it found one. Wavenumbers are with the slab held still, so by the reduced mass the stretch of a bond to one of its atoms is too low, by up to about half where that atom is much the lighter. Reactants and products are each at their lowest found, and apart, from runs that aren't among those timed here. Atoms count as bonded within 1.22 times the sum of their covalent radii plus 0.1 Å, and hollows of different stacking aren't told apart.", "search": "The learned potential PET-MAD began 64 scans, and refined the lowest. DFT tried 1 of the lowest paths, and a lower one may exist. Moves between sites and conformers are taken to be faster than the step. One calculator jumped between all these structures, which is the likely cause of any warning on its trajectory's energy.", "known_errors": ["Against 15 barriers of small molecules on Ru, Rh, Ir and NiAl, derived from measurements (three are those of functionals that match molecular beams, one of them RPBE), the mean absolute error was 0.41 eV (46% of the mean size) in rev-vdW-DF2, 0.50 (55%) in r²SCAN+rVV10, 0.35 (39%) in optB88-vdW and 0.16 (18%) in RPBE. On average rev-vdW-DF2 put the 7 from the gas 0.56 eV (77%) too low, the 5 splittings on the surface 0.29 eV (31%) too low and the 3 recombinations 0.28 eV (22%) too high. In rev-vdW-DF2, 29 differences between them of over 0.2 eV (0.87 on average) were 58% off, and 86% had the right sign. So rev-vdW-DF2 missed our pass mark (0.2 eV and 25%, with differences under 50% off and 85% right in sign). RPBE met it. Trends between faces are barely tested. No measured case had a halogen, a precursor or a large ligand, or was on Mo or a silicide.", "In all 26 whole reactions that were checked against tabulated enthalpies (of metal halides, carbonyls and RuO₄), all four methods put the way from the gaseous precursor to the film too far uphill, by a mean 1.6 to 1.9 eV a molecule (47% to 57% of the mean size). Their spread doesn't show this error, and how it's shared among the steps is unknown.", "A random 162 steps were searched again on PET-MAD alone, about three times as hard and from another seed. In rev-vdW-DF2 its top was over 0.1 eV lower (about 14% of a typical barrier) in 24, and that much higher in 11. Only 10 of the lower ones were converged saddles that lead to the products, and those were at most 0.5 eV lower.", "As a test of the program alone, VASP made r²SCAN+rVV10 single points on the same structures for 1099 steps of smaller fragments without spin. Its barriers differed from our DFT code's by a mean 0.004 eV (0.6% of their mean size), and by at most 0.03."], "outcome": "The top is a saddle that was converged on DFT's forces, with a negative curvature along its mode. DFT relaxations from its two sides gave the structures before and after it. Those could stop at 0.05 eV/Å, so either may be a shelf and no true minimum. It's the highest point of a path of several stages, not all of which DFT followed.", "top_above_the_reactants_eV": {"rev-vdW-DF2": 1.97, "r²SCAN+rVV10": 2.3, "optB88-vdW": 1.99, "RPBE": 3.15, "range": "1.18 eV, 50% of their mean size (0.33 eV without RPBE)"}, "reaction_energy_eV": {"rev-vdW-DF2": 1.46, "r²SCAN+rVV10": 1.61, "optB88-vdW": 1.5, "RPBE": 2.35, "range": "0.89 eV, 51% of their mean size (0.15 eV without RPBE)", "signs": "agree"}, "rates": {"about": "By transition-state theory, at kT/h over the highest in free energy of the top and the two sides, with no tunnelling, diffusion or count of equivalent paths. Where two fragments meet, a constant is per site, and is to be multiplied by both coverages. The adsorbate's atoms vibrate harmonically on a rigid slab, with imaginary modes and those under 50 cm⁻¹ raised to that, which understates the entropy of what is loosely bound.", "°C": [200, 300, 400], "forward": {"rev-vdW-DF2_zero_point_change_to_the_top_eV": -0.1, "rev-vdW-DF2_prefactor_over_the_top_at_300_°C_per_s": "9.6e+10", "log10_rate_constant_per_s": {"rev-vdW-DF2": [-9.0, -5.5, -3.0], "r²SCAN+rVV10": [-12.5, -8.4, -5.5], "optB88-vdW": [-9.2, -5.7, -3.2], "RPBE": [-21.6, -15.9, -11.8], "range": [12.6, 10.4, 8.8], "range_without_RPBE": [3.5, 2.9, 2.5]}}, "backward": {"rev-vdW-DF2_zero_point_change_to_the_top_eV": -0.03, "rev-vdW-DF2_prefactor_over_the_top_at_300_°C_per_s": "2.2e+12", "log10_rate_constant_per_s": {"rev-vdW-DF2": [7.1, 8.1, 8.7], "r²SCAN+rVV10": [5.3, 6.6, 7.4], "optB88-vdW": [7.4, 8.3, 8.9], "RPBE": [4.2, 5.6, 6.6], "range": [3.2, 2.7, 2.3], "range_without_RPBE": [2.1, 1.7, 1.5]}}}, "in_rev-vdW-DF2": {"apart": {"AlH(acac)*": "Al to 2 Al and 2 Rh; H to 1 Rh", "AlH*": "Al to 2 Al and 2 Rh", "acac*": "O to 1 Al; C to 1 Rh (×2); O to 1 Al and 1 Rh"}, "along_the_path": {"before": {"eV_against_the_top_on_the_structures_mesh": -0.73, "parting_Al1–O15_Å": 1.84, "bonded": "Al to 2 Al and 2 Rh; C to 1 Rh (×3); O to 1 Al (×2)"}, "top": {"eV_against_the_top_on_the_structures_mesh": 0.0, "parting_Al1–O15_Å": 2.58, "bonded": "Al to 2 Al and 2 Rh; C to 1 Rh (×3); O to 2 Al (×2)"}, "after": {"eV_against_the_top_on_the_structures_mesh": -0.01, "parting_Al1–O15_Å": 2.85, "bonded": "Al to 2 Al and 2 Rh; C to 1 Rh (×3); O to 2 Al (×2)"}}, "at_the_top": {"bonds_to_the_slab_Å": {"Al1–Rh(s)": [2.47, 2.52], "Al1–Al(s)": [2.74, 2.96], "C6–Rh(s)": [2.17], "O7–Al(s)": [1.94, 2.15], "C8–Rh(s)": [2.38], "C10–Rh(s)": [2.13], "O15–Al(s)": [1.93, 2.17]}, "own_bonds_Å": {"C2–C6": 1.51, "C6–O7": 1.41, "C6–C8": 1.42, "C8–C10": 1.47, "C10–C11": 1.51, "C10–O15": 1.44, "Al1–H16": 1.59}, "bader_charge_e": -0.84, "bader_charges_e": {"Al1": 1.75, "C2": 0.04, "C6": 0.4, "O7": -1.35, "C8": -0.1, "C10": 0.34, "C11": 0.04, "O15": -1.36}, "work_function_eV": {"clean": 5.05, "with_it": 4.33}, "d_band_centre_of_the_bonded_atoms_when_clean_eV": -1.61, "largest_move_of_a_slab_atom_Å": 0.33, "wavenumbers_cm-1": "54 84 113 124 144 179 193 227 236 253 268 280 304 340 373 397 426 441 458 490 561 647 733 797 898 923 987 1009 1013 1034 1132 1185 1248 1350 1351 1404 1414 1419 1424 1429 1838 2900 2902 2959 2989 3015 3023 3043", "structure_Å": "Al1 0.00 0.00 1.84; C2 1.75 -4.53 2.91; H3 0.98 -5.21 2.51; H4 2.65 -5.12 3.12; H5 1.38 -4.10 3.85; C6 2.06 -3.41 1.94; O7 0.93 -2.67 1.54; C8 3.32 -2.75 2.00; H9 4.10 -3.30 2.53; C10 3.63 -1.32 1.85; C11 4.45 -0.72 2.98; H12 4.76 0.30 2.73; H13 3.84 -0.70 3.90; H14 5.35 -1.32 3.16; O15 2.51 -0.48 1.51; H16 -0.06 0.04 3.43; Al(s) -1.89 1.25 -0.07; Al(s) 1.59 -1.30 0.02; Rh(s) -0.99 -1.14 -0.19; Rh(s) 0.70 1.21 -0.20; Rh(s) 2.81 -3.83 -0.05; Al(s) -0.04 -3.60 0.14; Rh(s) 4.45 -1.41 -0.11; Al(s) 3.28 1.03 0.15"}}, "doubts": ["Some of these results are doubtful; see the notes after them."], "notes_on_the_results": {"doubts": ["On a rigid slab the saddle has no imaginary mode, so its lowest one is left out of the rates."]}, "run_times": ["a search for a fragment's poses with the learned potential PET-MAD (80 atoms): 912 s on 16 vCPUs (AMD EPYC).", "a search for a step's saddles with the learned potential PET-MAD (80 atoms): 2,412 s on 16 vCPUs (Intel Xeon).", "rev-vdW-DF2 search for a saddle and its ends in our DFT code, with the learned potential PET-MAD choosing the steps (80 atoms): 1,228 s on 16 vCPUs (AMD EPYC).", "rev-vdW-DF2 relaxation of a slab in our DFT code (64 atoms): 21 s on 16 vCPUs (AMD EPYC).", "rev-vdW-DF2 single point on a slab in our DFT code, with a search for lower electronic states, 3 runs (64 to 80 atoms): 12 to 185 s each on 16 vCPUs (AMD EPYC).", "r²SCAN+rVV10 single point on a slab in our DFT code, with a search for lower electronic states, 2 runs (64 to 80 atoms): 55 to 107 s each on 16 vCPUs (AMD EPYC).", "optB88-vdW single point on a slab in our DFT code, with a search for lower electronic states, 2 runs (64 to 80 atoms): 19 to 48 s each on 16 vCPUs (AMD EPYC, Intel Xeon).", "RPBE single point on a slab in our DFT code, with a search for lower electronic states, 2 runs (64 to 80 atoms): 16 to 18 s each on 16 vCPUs (AMD EPYC).", "rev-vdW-DF2 force constants of an adsorbate by finite differences in our DFT code, 3 runs (80 atoms): 260 to 442 s each on 16 vCPUs (AMD EPYC)."]}